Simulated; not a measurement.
{"formula": "SnSO4", "space_group": "P-1", "property": "Mössbauer parameters", "of": {"nucleus": "119Sn"}, "method": {"name": "r²SCAN+rVV10", "program": "dft", "known_error": "In our tests its isomer shifts missed 27 measured ones by 0.12 mm/s on average, and its splittings were typically a quarter off, and too large for tin(II)."}, "notes": ["The parameters are for atoms at rest. Velocities are for the γ ray of 23.87 keV. The splitting has the sign of eQVzz, for the excited level's tabulated quadrupole moment Q of −132 mb (Stone, IAEA, INDC(NDS)-0833, 2021).", "The isomer shift is against CaSnO₃ or SnO₂, from the density at the nucleus by a straight line that is fitted to the measured shifts of 27 sites. How well it ranks similar crystals hasn't been tested.", "Spin–orbit coupling is left out, which can move the gradients at and beside Sn. In our tests it moved some heavy elements' by next to nothing, and Bi's in Bi₂Se₃ by over half.", "The remaining notes are on the crystal's structure and ground state.", "A crystal with this formula and space group has been made, but this one began from another, predicted structure, and needn't have the same arrangement of atoms.", "The gap in r²SCAN+rVV10 is typically 20 to 30% too narrow, by our tests."], "structure": {"cell": {"a": 4.742, "b": 5.231, "c": 6.97, "alpha": 89.58, "beta": 83.99, "gamma": 86.05}, "sites": [["Sn", "2i", 0.2412, 0.33, 0.2451], ["S", "2i", 0.2562, 0.1203, 0.7408], ["O", "2i", 0.2041, 0.303, 0.5832], ["O", "2i", 0.1168, 0.2315, 0.9213], ["O", "2i", 0.152, 0.8651, 0.6995], ["O", "2i", 0.4318, 0.9258, 0.2492]], "relaxed_in": "r²SCAN+rVV10", "starting_structure": "a calculated one from the Alexandria database"}, "values": {"sites": {"Sn": {"isomer_shift_mm_per_s": 3.9, "quadrupole_splitting_mm_per_s": 1.52, "Vzz_1e21_V_per_m2": -18.4, "asymmetry": 0.06, "Vzz_axis": "at 36° to its shortest bond (to O)"}}}, "ground_state": {"method": "r²SCAN+rVV10", "program": "dft", "energy_above_hull_meV_per_atom": 63, "magnetic_order": "none"}, "notes_on_the_results": {"notes": ["By Löwdin's projections, Sn's valence shell holds 1.84 s and 1.12 p electrons, of which the p orbital along the axis of Vzz holds 0.50 electrons, and the two across it 0.31 each on average. These counts move charge from anions to cations, so they compare only between sites with like neighbours, and to about 0.03 electron. In our tests an imbalance of under 0.2 electron followed the gradient poorly. In a few test crystals an s electron was worth about +3.6 mm/s of shift, and a p electron −0.4.", "The remaining notes are on the crystal's structure and ground state.", "Another structure of this formula, a measured one (COD 2106908) in space group Pnma, lies 9 meV per atom below the crystal."]}, "run_times": {"this_property": ["r²SCAN+rVV10 single point with electric field gradients (12 atoms, 224 k-points): 9 s on 16 vCPUs (AMD EPYC).", "r²SCAN+rVV10 single point (12 atoms, 224 k-points): 11 s on 16 vCPUs (AMD EPYC).", "Together these used 5.3 vCPU-minutes."]}}